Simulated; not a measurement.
{"formula": "CsBr", "space_group": "Pm-3m", "property": "the electronic and static permittivities, Born charges and optical vibrations at Γ", "method": {"name": "the dielectric response, starting from the crystal as relaxed in PBE+D3", "program": "our DFT code", "run_in": "PBE+D3", "as_run": ["Our DFT code calculated the response to a field and the vibrations at Γ by perturbation theory in PBE+D3, for the relaxed crystal."], "by_quantity": ["birefringence: PBE+D3, of the electrons alone, at long wavelengths; in size", "refractive index: PBE+D3, of the electrons alone, at long wavelengths"], "in_general": "Perturbation theory gives the electronic permittivity and, except in most magnets, the Born charges. Where it can't take the ground state's functional, another stands in. Harmonic vibrations give the ions' part. Against measurements, r²SCAN's electronic permittivity was typically 5% off (HSE06's 2%), at worst 31% high or 66% low, and the top frequency 3%. Across 120 crystals, r²SCAN's static permittivity was typically 4% off below 20, and 21% above. Our DFT code gives the electrons' response and force constants. A repeat uses VASP. Our own scripts take slopes where runs give only forces or Berry phases, impose symmetry and sum rules, find the modes, and apply Gonze and Lee's formulas."}, "notes": ["Our DFT code calculated the response to a field and the vibrations at Γ by perturbation theory in PBE+D3, for the relaxed crystal."], "values": {"electronic_permittivity": 3.05, "static_permittivity": 7.9, "refractive_index": 1.745, "birefringence": 0, "lowest_optical_vibration_at_Γ_in_cm⁻¹": 67, "highest_vibration_at_Γ_without_the_longitudinal_shift_in_cm⁻¹": 67, "highest_vibration_at_Γ_with_the_longitudinal_shift_in_cm⁻¹": 108}, "structure": {"cell": {"a": 4.304}, "sites": [["Cs", "1a", 0, 0, 0], ["Br", "1b", 0.5, 0.5, 0.5]], "relaxed_in": "PBE+D3", "starting_structure": "a measured one from the Crystallography Open Database"}, "notes_on_the_results": {"notes": ["Electronic permittivity ε∞, with the ions held: 3.05. Well below the gap and above the vibrations, the mean gives a refractive index of 1.745.", "Born charges in e, as means over directions: Cs +1.32, Br −1.32.", "Static permittivity, with the ions free and the cell held: 7.89. The ions' part comes from the vibration at 67 cm⁻¹, whose kinetic energy is 62% Br and 38% Cs.", "Optical vibrations at Γ, without the longitudinal shift, in cm⁻¹: 67* (×3). Those marked * are infrared-active. With the field that a long polar wave brings, the highest frequency in any direction is 108 cm⁻¹."]}, "run_times": {"this_calculation": ["Our DFT code, PBE+D3 DFPT Γ-point phonons, permittivity and Born charges with their ground state (2 atoms, 108 k-points, 144-point k-mesh for the field's response in a reduced basis): 12 s on 4 vCPUs (Intel Xeon)."]}}